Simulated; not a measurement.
{"formula": "La4InN", "space_group": "Cmcm", "property": "relaxed structure and formation energy", "method": {"name": "r²SCAN", "program": "dft", "known_error": "On alloys and other crystals with few anions or none in our tests, it missed measured formation enthalpies by 0.05 eV per atom and volumes by 1.5% on average. Its competing phases and elements may have used any of our builds. Put on one zero, their energies agreed within 0.13 meV per atom in nine of ten, but about one magnetic run in fifty ended in another state."}, "notes": ["The hull is built from a list of measured and predicted phases of these elements, in the same method. Most of those were relaxed by a learned potential and then loosely by DFT, which in a few left the potential's cell as it was.", "The states at the Fermi level are averaged over about 0.1 eV.", "A label such as La1 counts that element's sites, in the structure's order.", "The formation energy is relative to double hcp La, tetragonal In and N₂ molecules.", "Our list of phases has no other structure of this formula, so none was compared."], "structure": {"cell": {"a": 5.153, "b": 18.955, "c": 7.142}, "sites": [["La", "4a", 0, 0, 0], ["La", "4c", 0, 0.4068, 0.25], ["La", "8f", 0, 0.1861, 0.0074], ["In", "4c", 0, 0.6006, 0.25], ["N", "4c", 0, 0.9003, 0.25]], "relaxed_in": "r²SCAN", "before_relaxation": {"source": "a calculated one from the Alexandria database", "space_group": "Cmcm", "cell": {"a": 5.162, "b": 18.894, "c": 7.147}, "sites": [["La", "4a", 0, 0, 0], ["La", "4c", 0, 0.4062, 0.25], ["La", "8f", 0, 0.1857, 0.0073], ["In", "4c", 0, 0.6004, 0.25], ["N", "4c", 0, 0.8994, 0.25]]}}, "values": {"formation_energy_eV_per_atom": -0.772, "energy_above_hull_meV_per_atom": 93, "cohesive_energy_eV_per_atom": 4.59, "band_gap_eV": 0.0, "states_at_fermi_level_per_eV_per_atom": 0.75, "unenhanced_sommerfeld_coefficient_mJ_per_K2_per_mol_of_atoms": 1.76, "density_g_per_cm3": 6.52, "volume_Å3_per_atom": 29.06, "magnetic_order": "none", "dimensions_of_bonding": 3, "is_polar": false, "nearest_neighbours_Å": {"La–N": 2.46, "La–In": 3.5}, "neighbours": {"La1": "2 N at 2.60 Å (180° apart), 8 La (2 at 3.53, 2 at 3.57 and 4 at 3.60 Å) and 4 In at 3.67 Å", "La2": "2 N at 2.58 Å (174° apart), 3 In (2 at 3.57 and 1 at 3.67 Å) and 8 La (4 at 3.60 and 4 at 3.62 Å)", "La3": "1 N at 2.46 Å, 7 La at 3.46 to 3.68 Å and 2 In at 3.50 Å", "In": "11 La (4 at 3.50, 2 at 3.57 and 5 at 3.67 Å)", "N": "6 La (2 at 2.46, 2 at 2.58 and 2 at 2.60 Å) [NLa₆ octahedron, angles 87 to 97°]"}, "lowest_mixture_of_other_formulas": [{"formula": "La3InN", "space_group": "Pm-3m", "share_of_atoms": 0.833, "formation_energy_eV_per_atom": -1.038, "structure_is_from": "the Materials Project"}, {"formula": "La", "share_of_atoms": 0.167}], "energy_above_that_mixture_meV_per_atom": 93}, "notes_on_the_results": {"notes": ["DFT reaches this structure both by itself and after a learned potential has taken the relaxation's first steps. No distortion of lower symmetry was looked for, except any that an order of spins or orbitals brings, so the crystal may be unstable against one.", "No lower state came from starting with parallel or opposed spins."]}, "run_times": {"relaxation_and_ground_state": ["The learned potential PET-MAD, first guess at the structure, which DFT may not use (12 atoms): 15 s on 4 vCPUs (AMD EPYC).", "r²SCAN single point, 4 runs (12 atoms): from 10 s (135 k-points, light settings) to 43 s (36 k-points, spin-polarised) on 4 vCPUs, summing to 1.7 min.", "r²SCAN single point, 20 runs: from 7 s (12 atoms, 135 k-points, spin-polarised, light settings) to 47 s (24 atoms, 72 k-points, spin-polarised, light settings) on 16 vCPUs, summing to 6.0 min.", "r²SCAN relaxation, 4 runs (12 atoms): from 9 s (144 k-points, 2 steps) to 32 s (144 k-points, spin-polarised, 5 steps) on 16 vCPUs, summing to 91 s.", "r²SCAN single point with band energies (12 atoms, 160 k-points, bands at 152 k-points): 10 s on 16 vCPUs (AMD EPYC).", "Together these used 2.2 vCPU-hours."]}}